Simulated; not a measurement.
{"formula": "Rh6Zn5In", "space_group": "Immm", "property": "electric field gradients and quadrupole couplings", "method": {"name": "r²SCAN", "program": "dft", "known_error": "In our tests on 74 crystals, 83 quadrupole couplings of various elements lay typically 10% from the measured ones, and within 25% four times in five, though small ones can be far off."}, "notes": ["The gradients are for atoms at rest. Vzz is the tensor's principal value of largest size. A coupling is the size of eQVzz/h, for the isotope's tabulated quadrupole moment Q (Stone, IAEA, INDC(NDS)-0833, 2021). A site's number counts its element's sites in the structure's order.", "Spin–orbit coupling is left out, which can move the gradients at and beside In. In our tests it moved some heavy elements' by next to nothing, and Bi's in Bi₂Se₃ by over half."], "caution": "Some of these results are doubtful; see the notes after them.", "structure": {"cell": {"a": 4.277, "b": 6.057, "c": 12.816}, "sites": [["Rh", "4g", 0, 0.238, 0], ["Rh", "8l", 0, 0.2561, 0.3297], ["Zn", "2b", 0, 0.5, 0.5], ["Zn", "4i", 0, 0, 0.1681], ["Zn", "4j", 0.5, 0, 0.335], ["In", "2c", 0.5, 0.5, 0]], "relaxed_in": "r²SCAN", "starting_structure": "a calculated one from the Alexandria database"}, "values": {"sites": {"Rh1": {"Vzz_1e21_V_per_m2": null}, "Rh2": {"Vzz_1e21_V_per_m2": null}, "Zn1": {"Vzz_1e21_V_per_m2": -0.82, "asymmetry": 0.26, "isotope": "67Zn", "quadrupole_coupling_size_MHz": 2.42, "highest_NQR_line_MHz": 0.716}, "Zn2": {"Vzz_1e21_V_per_m2": -0.14, "asymmetry": 0.01, "isotope": "67Zn", "quadrupole_coupling_size_MHz": 0.399, "highest_NQR_line_MHz": 0.12}, "Zn3": {"Vzz_1e21_V_per_m2": 0.43, "asymmetry": 0.04, "isotope": "67Zn", "quadrupole_coupling_size_MHz": 1.26, "highest_NQR_line_MHz": 0.378}, "In": {"Vzz_1e21_V_per_m2": -0.56, "asymmetry": 0.66, "Vzz_axis": "along a", "isotope": "115In", "quadrupole_coupling_size_MHz": 10.4, "highest_NQR_line_MHz": 1.67}}}, "ground_state": {"method": "r²SCAN", "program": "dft", "energy_above_hull_meV_per_atom": 4, "magnetic_order": "none"}, "notes_on_the_results": {"notes": ["In 10²¹ V/m², Vzz comes out as +0.54 (asymmetry 0.41) at Rh1 and −0.32 (asymmetry 0.49) at Rh2. That isn't given as a value, since it changes much with the k-points.", "By Löwdin's projections, In's p orbital along the axis of Vzz holds 0.85 electrons, and the two across it 0.84 each on average. These counts move charge from anions to cations, so they compare only between sites with like neighbours, and to about 0.03 electron. In our tests an imbalance of under 0.2 electron followed the gradient poorly.", "At Zn1, Zn2 and Zn3, a coarser mesh of k-points may change the gradient by up to a quarter, or by 0.04 × 10²¹ V/m² where it is small."]}, "run_times": {"this_property": ["r²SCAN single point with electric field gradients (12 atoms, 1,125 k-points): 18 s on 16 vCPUs (AMD EPYC).", "r²SCAN single point with electric field gradients (12 atoms, 540 k-points): 31 s on 4 vCPUs (AMD EPYC).", "r²SCAN single point (12 atoms, 540 k-points): 55 s on 4 vCPUs (AMD EPYC).", "Together these used 11 vCPU-minutes."]}}